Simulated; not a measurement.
{"formula": "Cu6MgOF11", "space_group": "P1", "property": "Bader charges", "method": {"name": "r²SCAN+U (U = 3 eV on Cu), with Bader's analysis of the density", "program": "our DFT code", "known_error": "In our tests on over 100 crystals, our DFT code's and VASP's mean charges of an element differed by 0.01 e in the median, and by about 0.3 e at most, in perchlorates, where our DFT code's match a calculation with all the electrons."}, "notes": ["Sites are numbered by element in the order of the structure's list, and are given only where an element's atoms differ by 0.05 e or more.", "A Bader charge is not an oxidation state: in a salt it's usually smaller, and in an alloy it also counts how the atoms share the space.", "Our own script averages the atoms' charges, and gives any maximum of the density on a bond between two like atoms of a non-metal or metalloid to those atoms.", "The remaining notes are on the crystal's structure and ground state.", "In our tests on five chlorides and bromides, the gap in r²SCAN with a U was up to 1.5 eV too narrow. We have tested no fluoride, whose gap may be several eV too narrow.", "r²SCAN+U can choose the wrong magnetic order, or give one to a crystal that really has none."], "caution": "The crystal's structure or ground state is in some doubt; see the notes after the results.", "structure": {"cell": {"a": 5.453, "b": 5.649, "c": 7.588, "alpha": 95.45, "beta": 93.95, "gamma": 91.82}, "sites": [["Cu", "1a", 0, 0, 0], ["Cu", "1a", -0.0259, 0.626, 0.7069], ["Cu", "1a", 0.4302, 0.8621, 0.3481], ["Cu", "1a", 0.4789, 0.4955, 0.0227], ["Cu", "1a", 0.5643, 0.0018, 0.824], ["Cu", "1a", 0.9325, 0.3289, 0.3439], ["Mg", "1a", 0.4578, 0.4569, 0.537], ["O", "1a", 0.8733, 0.9234, 0.7739], ["F", "1a", 0.0876, 0.0509, 0.2527], ["F", "1a", 0.1214, 0.3478, 0.5775], ["F", "1a", 0.1962, 0.6368, 0.9245], ["F", "1a", 0.3026, 0.5395, 0.3004], ["F", "1a", 0.3241, 0.1779, 0.9498], ["F", "1a", 0.3633, 0.7999, 0.5929], ["F", "1a", 0.5768, 0.1623, 0.4254], ["F", "1a", 0.5858, 0.8153, 0.1281], ["F", "1a", 0.6315, 0.436, 0.7615], ["F", "1a", 0.77, 0.3556, 0.1176], ["F", "1a", 0.7749, 0.5973, 0.4578]], "relaxed_in": "r²SCAN+U (U = 3 eV on Cu)", "starting_structure": "a calculated one from the Materials Project"}, "values": {"mean_charges_e": {"Cu": 1.28, "Mg": 1.79, "O": -1.02, "F": -0.77}, "charges_of_unlike_sites_e": {"Cu1": 1.1, "Cu2": 1.32, "Cu3": 1.4, "Cu4": 1.43, "Cu5": 0.98, "Cu6": 1.44, "F1": -0.73, "F2": -0.78, "F3": -0.74, "F4": -0.79, "F5": -0.73, "F6": -0.8, "F7": -0.8, "F8": -0.73, "F9": -0.84, "F10": -0.73, "F11": -0.78}, "mean_basin_volumes_Å3": {"Cu": 10.5, "Mg": 4.4, "O": 14.4, "F": 13.6}}, "ground_state": {"method": "r²SCAN+U", "program": "our DFT code", "energy_above_hull_meV_per_atom": 107, "magnetic_order": "antiferromagnetic"}, "notes_on_the_results": {"notes": ["The remaining notes are on the crystal's structure and ground state.", "The crystal's relaxation moved far from the starting structure.", "Another structure of this formula, one from the Materials Project in space group P1 too but with its atoms arranged differently, lies 22 meV per atom below the crystal."]}, "run_times": {"this_property": ["Our DFT code, r²SCAN+U single point with Bader charges (38 atoms, 84 k-points, spin-polarised): 3.4 min on 16 vCPUs (AMD EPYC)."]}}